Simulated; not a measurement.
{"material": "amorphous Zr₅₇Hf₄₃ oxide", "family": "amorphous high-κ oxides", "design": {"base": "Zr", "second": "Hf", "second_percent": 43, "third": null, "third_percent": 0, "fourth": null, "fourth_percent": 0, "nitrogen": 0}, "nominal_atomic_percent": {"Hf": 14.33, "O": 66.67, "Zr": 19.0}, "method": "One cell of this glass, which learned potentials quenched from the melt and DFT then relaxed. One cell's values scatter about the glass's. Springs kept the hot anions from pairing. So fast a quench leaves more disorder than a real glass has, and the composition may really crystallise or unmix. VASP then calculated the cells in r²SCAN+rVV10 at one k-point, without spin. A cell counts as relaxed if no force is over 0.15 eV/Å. A learned potential proposes how the ions follow a strain or a field, and directions in which it slides are pinned. That can leave one cell's modulus a fifth too high. The moduli are Voigt's averages, an upper bound. Neighbours are counted within 1.32 times the cation's usual distance to its three nearest anions, and their means are over the cations. The mean bond length averages each kind of bond's median. The formation energy is from the elements' crystals and molecules, whose runs had their own cutoff and k-meshes, with no correction. The electrons' responses are plain r²SCAN's. The spectrum is of independent electrons on a finer mesh, with the empty bands raised by HSE06's shift. Tauc's line is fitted where α is 30,000 to 200,000 per cm, and no gap is given where it ends well below the cells' lowest transitions. The index is at 633 nm, from ε∞ in a finite field, with that spectrum's dispersion.", "check_against_measurements": {"summary": "Against measurements on dense films and bulk glasses of oxides and oxynitrides, this method's mean error, and its root-mean-square error in a change, were: density 1% low and 5% (45 cases); Young's modulus 18% low and 21% (29 cases); index 1% high and 3% (34 cases); dielectric constant κ 3% low and 37% (76 cases); Tauc gap 13% low and 23% (31 cases, and 1 with no value). Over amorphous materials of all sorts, they were 1% high and 2% for 50 bond lengths, and 1% high and 13% for 53 coordination numbers. No formation energy or thermal conductivity was compared.", "properties": {"density": {"bar": "met", "least_change_taken_as_resolved": "12%"}, "Young's modulus": {"bar": "missed, with an error in a change of 21% (23% among films), against a bar of 11% and 64% for predicting no change", "least_change_taken_as_resolved": "26%"}, "refractive index": {"bar": "missed, with an error in a change of 4.1% among films, against a bar of 3.5% and 19% for predicting no change", "least_change_taken_as_resolved": "7%"}, "dielectric constant κ": {"bar": "missed, with an error in a change of 37% (45% among films), against a bar of 15% and 90% for predicting no change", "least_change_taken_as_resolved": "57%"}, "Tauc gap": {"bar": "missed, with an error in a change of 23%, against a bar of 9% and 39% for predicting no change", "least_change_taken_as_resolved": "26%"}, "mean bond length": {"bar": "missed, with an error in a change of 2.7% among films, against a bar of 2% and 22% for predicting no change", "least_change_taken_as_resolved": "4%"}, "mean coordination number": {"bar": "missed, with an error in a change of 13% (15% among films), against a bar of 10% and 69% for predicting no change", "least_change_taken_as_resolved": "17%"}}}, "known_limit": "In the comparison with measurements, five of nine films with much La or Zr had a calculated κ of 1.6 to 1.8 times the measured one, though two of LaLuO₃ had a third too little. So a rise in κ that comes from adding either may not be real.", "atoms_in_the_cell": {"Hf": 14, "O": 66, "Zr": 19}, "density_g_per_cm3": 7.028, "youngs_modulus_gpa": 137.34, "mean_coordination": 6.364, "mean_bond_length_angstrom": 2.12, "formation_energy_ev_per_atom": -3.696, "static_dielectric_constant": 21.301, "refractive_index": 2.132, "tauc_gap_ev": 5.279, "bulk_modulus_gpa": 111.574, "shear_modulus_gpa": 53.033, "electronic_dielectric_constant": 4.399, "hse06_gap_between_levels_at_gamma_ev": 5.164, "failures": [], "structure_from_the_learned_potential": {"cubic_cell_side_angstrom": 10.769, "positions_angstrom": {"Hf": [[9.869, 5.222, 6.782], [4.858, 9.487, 2.388], [5.924, 1.971, 7.845], [3.254, 10.154, 8.296], [7.937, 10.137, 10.149], [2.139, 4.718, 8.797], [9.427, 2.86, 8.994], [10.362, 10.023, 4.938], [1.035, 2.013, 6.269], [8.823, 1.802, 2.525], [5.755, 4.501, 0.381], [5.49, 8.021, 10.649], [8.197, 4.843, 3.866], [9.605, 5.271, 0.929]], "O": [[1.863, 2.606, 2.223], [4.614, 4.177, 4.011], [7.561, 2.794, 3.986], [1.859, 0.551, 7.406], [0.531, 2.133, 8.901], [4.644, 0.398, 7.194], [7.755, 4.864, 0.071], [7.069, 1.688, 1.618], [1.802, 10.497, 2.267], [9.153, 0.929, 9.599], [8.689, 8.665, 4.856], [3.75, 0.606, 9.808], [1.782, 5.378, 4.549], [8.994, 6.634, 2.495], [5.704, 3.018, 9.692], [4.362, 0.674, 2.044], [9.451, 3.847, 2.502], [3.61, 5.538, 7.781], [3.76, 8.474, 0.88], [4.35, 7.764, 3.376], [7.858, 2.424, 7.746], [4.68, 1.466, 4.41], [7.252, 8.291, 9.607], [9.526, 6.662, 10.258], [0.785, 8.287, 5.193], [6.517, 0.559, 9.327], [10.037, 0.51, 6.619], [9.03, 0.555, 4.064], [0.832, 8.177, 0.526], [10.375, 1.303, 1.431], [0.693, 5.569, 2.01], [2.53, 3.509, 10.28], [10.444, 2.753, 4.648], [5.707, 6.143, 9.893], [9.005, 7.04, 7.36], [8.19, 4.32, 5.803], [1.145, 0.224, 10.427], [6.589, 4.654, 2.405], [6.893, 0.996, 6.029], [8.806, 4.733, 8.452], [6.468, 9.787, 3.593], [1.427, 9.079, 8.529], [10.403, 3.695, 10.683], [2.052, 3.586, 7.103], [3.707, 9.931, 4.224], [8.669, 9.867, 1.269], [9.76, 9.26, 9.413], [5.989, 9.967, 0.592], [0.579, 5.841, 8.04], [2.322, 2.759, 4.775], [6.98, 6.464, 4.351], [10.246, 9.002, 3.003], [4.43, 8.516, 8.981], [1.21, 0.436, 4.778], [2.028, 6.367, 10.051], [4.258, 5.761, 1.415], [4.777, 2.997, 1.301], [10.17, 3.167, 7.029], [3.384, 8.693, 6.652], [4.172, 6.401, 5.429], [1.923, 7.672, 2.96], [6.404, 7.739, 1.799], [4.943, 3.315, 6.757], [6.498, 6.364, 7.425], [6.016, 8.702, 6.307], [9.917, 5.729, 4.764]], "Zr": [[3.546, 4.333, 5.83], [5.652, 2.576, 3.061], [7.744, 6.27, 9.144], [5.447, 10.545, 5.444], [5.242, 1.218, 0.137], [2.493, 6.912, 1.177], [2.724, 1.032, 3.48], [0.381, 7.581, 9.358], [2.888, 8.051, 4.812], [0.246, 10.005, 1.261], [8.024, 8.643, 2.773], [0.112, 7.086, 3.553], [4.659, 7.211, 7.421], [8.576, 2.18, 5.805], [0.144, 0.03, 8.647], [1.195, 2.222, 0.215], [5.2, 5.989, 3.32], [0.931, 3.902, 3.515], [7.535, 7.493, 6.018]]}}, "structure_relaxed_by_dft": {"cubic_cell_side_angstrom": 10.771, "positions_angstrom": {"Hf": [[9.887, 5.223, 6.772], [4.812, 9.476, 2.391], [5.922, 1.944, 7.861], [3.248, 10.151, 8.303], [7.938, 10.123, 10.139], [2.133, 4.719, 8.808], [9.422, 2.869, 9.006], [10.362, 10.038, 4.944], [1.028, 2.028, 6.283], [8.844, 1.812, 2.536], [5.778, 4.482, 0.385], [5.486, 8.011, 10.663], [8.22, 4.845, 3.851], [9.632, 5.277, 0.919]], "O": [[1.806, 2.646, 2.245], [4.643, 4.185, 4.02], [7.582, 2.807, 3.992], [1.856, 0.569, 7.42], [0.523, 2.14, 8.898], [4.637, 0.386, 7.202], [7.791, 4.824, 0.063], [7.091, 1.687, 1.623], [1.795, 10.55, 2.245], [9.152, 0.925, 9.594], [8.73, 8.613, 4.846], [3.751, 0.621, 9.811], [1.879, 5.47, 4.531], [8.997, 6.63, 2.497], [5.719, 3.004, 9.708], [4.351, 0.666, 2.048], [9.462, 3.851, 2.479], [3.6, 5.555, 7.801], [3.752, 8.458, 0.881], [4.283, 7.73, 3.346], [7.853, 2.427, 7.752], [4.666, 1.47, 4.41], [7.242, 8.28, 9.598], [9.529, 6.656, 10.246], [0.764, 8.283, 5.209], [6.514, 0.546, 9.334], [10.027, 0.524, 6.617], [9.026, 0.546, 4.07], [0.822, 8.18, 0.513], [10.359, 1.291, 1.406], [0.702, 5.598, 2.019], [2.563, 3.485, 10.27], [10.434, 2.747, 4.651], [5.733, 6.131, 9.912], [9.022, 7.031, 7.334], [8.197, 4.363, 5.801], [1.139, 0.219, 10.412], [6.611, 4.651, 2.401], [6.865, 1.009, 6.018], [8.83, 4.737, 8.442], [6.445, 9.757, 3.604], [1.428, 9.087, 8.527], [10.457, 3.725, 10.665], [2.013, 3.635, 7.087], [3.691, 9.914, 4.217], [8.667, 9.823, 1.246], [9.742, 9.251, 9.375], [5.983, 9.95, 0.601], [0.583, 5.858, 8.038], [2.311, 2.796, 4.783], [7.004, 6.472, 4.338], [10.244, 9.053, 3.011], [4.422, 8.516, 8.993], [1.209, 0.445, 4.79], [2.002, 6.343, 10.082], [4.271, 5.75, 1.404], [4.789, 2.994, 1.325], [10.16, 3.172, 7.035], [3.388, 8.698, 6.639], [4.235, 6.408, 5.45], [1.875, 7.759, 2.942], [6.373, 7.717, 1.826], [4.921, 3.299, 6.786], [6.507, 6.357, 7.429], [6.035, 8.722, 6.337], [10.038, 5.601, 4.701]], "Zr": [[3.565, 4.347, 5.844], [5.669, 2.585, 3.083], [7.748, 6.257, 9.143], [5.411, 10.539, 5.441], [5.244, 1.209, 0.159], [2.478, 6.889, 1.206], [2.708, 1.055, 3.486], [0.375, 7.583, 9.344], [2.862, 7.985, 4.821], [0.24, 10.004, 1.25], [8.005, 8.643, 2.783], [0.091, 7.127, 3.56], [4.669, 7.22, 7.428], [8.572, 2.183, 5.818], [0.132, 0.036, 8.638], [1.221, 2.215, 0.216], [5.222, 6.001, 3.31], [0.923, 3.967, 3.558], [7.527, 7.49, 6.026]]}}, "run_times": ["melt and quench on the learned potential PET-MAD-S 1.6 (with VASP's single points, to correct its pressure), 4 runs (99 atoms): 5,641 to 10,044 s each on 4 vCPUs (AMD EPYC, Intel Xeon).", "r²SCAN+rVV10 relaxation in VASP, 6 runs (99 to 102 atoms): 300 to 1,304 s each on 16 vCPUs (AMD EPYC, Intel Xeon).", "r²SCAN response to a field in VASP, 4 runs (99 to 102 atoms): 1,273 to 2,703 s each on 16 vCPUs (AMD EPYC).", "r²SCAN+rVV10 force constants in VASP, 4 runs (99 to 102 atoms): 419 to 910 s each on 16 vCPUs (AMD EPYC, Intel Xeon).", "r²SCAN+rVV10 elastic constants in VASP, 5 runs (99 to 102 atoms): 791 to 1,302 s each on 16 vCPUs (AMD EPYC).", "HSE06 levels in VASP, 4 runs (99 to 102 atoms): 217 to 298 s each on 16 vCPUs (AMD EPYC).", "r²SCAN optical spectrum in VASP, 4 runs (99 to 102 atoms): 589 to 1,066 s each on 16 vCPUs (AMD EPYC, Intel Xeon).", "melt and quench on the learned potential PET-MAD-S 1.6, 2 runs (102 atoms): 5,128 to 8,525 s each on 4 vCPUs (AMD EPYC, Intel Xeon).", "r²SCAN+rVV10 elastic constants in VASP, with no result: 856 s on 16 vCPUs (AMD EPYC)."]}